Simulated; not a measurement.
{"formula": "SrVAsO6", "space_group": "P-31c", "property": "Seebeck coefficient against doping and temperature", "of": {"carriers": "electrons"}, "method": {"name": "Boltzmann equation at a constant relaxation time, on r²SCAN's bands with spin–orbit coupling", "program": "The DFT code and BoltzTraP2 26.3.1", "known_error": "In our only tests with gaps over 1 eV in r²SCAN, on three oxides and TiCoSb, whose gaps reach 2.2 eV, it fell short of all 14 measured coefficients, typically by a third. Our checks add no k-points between the lines that a note describes, so a value can occasionally be off by several times what they show, above all where many bands cross near an edge, as in a supercell."}, "notes": ["Each mass is that of one parabolic band with as many electrons and the same conductivity or Seebeck coefficient.", "While one sign of carrier conducts, the coefficient depends on how the relaxation time changes with energy, and not on its length. The second set of values has scattering in proportion to the density of states, which in doped crystals missed measurements by more, nearly always falling short, and sometimes had the wrong sign.", "The highest power factor is sought among the dopings of 10¹⁷ to 10²¹ per cm³ that give the coefficient the carriers' own sign, and leave the Fermi level within 0.5 eV of the gap.", "Doping only moves the Fermi level in the static crystal's bands, which is crude at 10²¹ per cm³. Phonon drag and polarons are left out, and whether the crystal can be so doped or so heated isn't calculated.", "The remaining notes are on the crystal's structure and ground state.", "The gap in r²SCAN is typically 20 to 30% too narrow, by our tests."], "caution": "Some of these results are doubtful; see the notes after them.", "values": {"net_doping_per_cm3": [1e+18, 1e+19, 1e+20, 1e+21], "seebeck_coefficient_microvolt_per_K": {"300 K": [-607, -409, -215, -48], "600 K": [-673, -474, -277, -90], "900 K": [-709, -511, -313, -120]}, "seebeck_coefficient_with_scattering_by_density_of_states_microvolt_per_K": {"300 K": [-574, -377, -190, -32], "600 K": [-648, -449, -253, -63], "900 K": [-681, -483, -285, -88]}, "seebeck_coefficient_by_axis_microvolt_per_K": {"a": {"300 K": [-608, -410, -215, -48], "600 K": [-673, -475, -277, -90], "900 K": [-710, -511, -313, -121]}, "c": {"300 K": [null, null, null, null], "600 K": [null, null, null, null], "900 K": [null, null, null, -95]}}, "conductivity_over_relaxation_time_1e18_per_ohm_m_s": {"300 K": [0.02, 0.2, 1.9, 16], "600 K": [0.017, 0.17, 1.7, 14], "900 K": [0.015, 0.15, 1.5, 12]}, "conductivity_over_relaxation_time_by_axis_1e18_per_ohm_m_s": {"a": {"300 K": [0.03, 0.3, 2.9, 24], "600 K": [0.026, 0.26, 2.6, 21], "900 K": [0.022, 0.22, 2.2, 18]}, "c": {"300 K": [null, null, null, null], "600 K": [null, null, null, 0.077], "900 K": [null, null, null, 0.069]}}, "undoped_seebeck_coefficient_microvolt_per_K": {"900 K": -782}, "undoped_seebeck_coefficient_with_scattering_by_density_of_states_microvolt_per_K": {"900 K": -1098}, "undoped_seebeck_coefficient_by_axis_microvolt_per_K": {"a": {"900 K": -888}, "c": {"900 K": null}}, "undoped_conductivity_over_relaxation_time_1e18_per_ohm_m_s": {"900 K": 8.1e-05}, "undoped_conductivity_over_relaxation_time_by_axis_1e18_per_ohm_m_s": {"a": {"900 K": 0.00012}, "c": {"900 K": null}}, "undoped_carriers_of_each_sign_per_cm3": {"900 K": 4600000000000000.0}, "fermi_level_above_the_conduction_band_bottom_eV": {"300 K": [-0.12, -0.06, 0.01, 0.14], "600 K": [-0.29, -0.17, -0.05, 0.13], "900 K": [-0.49, -0.31, -0.12, 0.11]}, "conductivity_mass_in_electron_masses": {"300 K": [1.4, 1.4, 1.4, 1.8], "600 K": [1.6, 1.6, 1.6, 2.0], "900 K": [1.9, 1.9, 1.9, 2.3]}, "seebeck_mass_in_electron_masses": {"300 K": [2.4, 2.4, 2.3, 1.6], "600 K": [2.0, 2.0, 2.0, 1.6], "900 K": [1.8, 1.8, 1.7, 1.5]}, "highest_power_factor_over_relaxation_time_1e10_W_per_m_K2_s": {"300 K": 9.6, "600 K": 17, "900 K": 21}, "doping_at_that_power_factor_per_cm3": {"300 K": 2e+20, "600 K": 3e+20, "900 K": 5e+20}, "seebeck_coefficient_at_that_power_factor_microvolt_per_K": {"300 K": -168, "600 K": -177, "900 K": -183}, "gap_of_these_bands_eV": 1.99}, "structure": {"cell": {"a": 4.949, "c": 10.742}, "sites": [["Sr", "2b", 0, 0, 0], ["V", "2c", "1/3", "2/3", 0.25], ["As", "2d", "2/3", "1/3", 0.25], ["O", "12i", 0.0063, 0.3917, 0.653]], "relaxed_in": "r²SCAN", "starting_structure": "a calculated one from the Alexandria database"}, "ground_state": {"method": "r²SCAN", "program": "dft", "energy_above_hull_meV_per_atom": 58, "magnetic_order": "none"}, "notes_on_the_results": {"notes": ["The bands have a gap of 1.99 eV, against a gap of 1.99 eV without spin–orbit coupling.", "Within 0.3 eV of their bottom, the conduction bands have minima at Γ (one valley) and at A (one valley, 0.02 eV higher). Valleys with a barrier of under 15 meV between them count as one. Where two bands cross, the interpolation can make the crossing look like a valley.", "The sums count the calculated bands' states within 1.2 eV of the band edges, with BoltzTraP2's limit on the Fermi function's argument (fd._FD_XMAX) set to 60. For the second set, our script finds the mean squared velocity at each energy in bins of 0.005 meV, on up to eight randomly shifted k-meshes.", "BoltzTraP2 interpolated the bands from 182 k-points that symmetry leaves distinct, and misses further points near the edges by about 3 meV. The crystal's lattice planes lie up to 10.7 Å apart, so each k-point near a band edge was put on a line of 16 across the zone, at right angles to those planes. As a check, the sums were repeated with lines of half as many, and with a Fourier series that is smoother from one line to the next, each time with other random shifts. That changes the given tables of Seebeck coefficients and conductivities by 5% or less, with a coefficient's size taken as at least 86 μV/K and at most 500. Any that it changes by over 5%, or doesn't give, is null, as is an axis's coefficient wherever its conductivity is. So is any mass or power factor that rests on one, or itself changes by over 10%, or whose best doping isn't settled.", "The undoped values hang on the gap, and the coefficient above all on the assumption that electrons and holes have the same relaxation time. At 900 K they hold only for a perfect crystal, since a real one's defects can outnumber so few carriers. At 300 and 600 K so few carriers cross the gap that they aren't given.", "The values without an axis are for grains of all orientations side by side. It can conduct under 5% as well along c as it does at best, so the coefficient there is of little use."]}, "run_times": {"this_property": ["r²SCAN+SOC single point with band energies, 2 runs (18 atoms, 48 k-points): 13 s (bands at 35 k-points) and 25 s (bands at 54 k-points) on 16 vCPUs (AMD EPYC).", "r²SCAN+SOC single point with band energies (18 atoms, 48 k-points, bands at 135 k-points): 2.0 min on 16 vCPUs (Intel Xeon).", "BoltzTraP2, band interpolation and Boltzmann transport, 3 runs (18 atoms, 22 bands): from 23 s (94 irreducible k-points) to 28 s (182 irreducible k-points) on 4 vCPUs (AMD EPYC), summing to 75 s.", "BoltzTraP2, band interpolation and search for valleys (18 atoms, 22 bands, 53 irreducible k-points): 2 s on 4 vCPUs (Intel Xeon).", "Together these used 47 vCPU-minutes."]}}